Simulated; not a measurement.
{"formula": "Ag4GaAl7", "space_group": "P-3m1", "property": "relaxed structure and formation energy", "method": {"name": "r²SCAN", "program": "dft", "known_error": "On alloys and other crystals with few anions or none in our tests, it missed measured formation enthalpies by 0.05 eV per atom and volumes by 1.5% on average. Its competing phases and elements may have used any of our builds. Put on one zero, their energies agreed within 0.13 meV per atom in nine of ten, but about one magnetic run in fifty ended in another state."}, "notes": ["A learned potential took the relaxation's first steps, and DFT finished it. No distortion of lower symmetry was looked for, except any that an order of spins or orbitals brings, so the crystal may be unstable against one.", "The hull is built from a list of measured and predicted phases of these elements, in the same method. Most of those were relaxed by a learned potential and then loosely by DFT, which in a few left the potential's cell as it was.", "In our tests the cohesive energies of 22 transition metals missed by 0.4 eV per atom on average, and a compound carries its elements' errors in proportion.", "The states at the Fermi level are averaged over about 0.1 eV.", "A label such as Ag1 counts that element's sites, in the structure's order.", "The formation energy is relative to fcc Ag, α-Ga and fcc Al.", "Our list of phases has no other structure of this formula, so none was compared."], "values": {"formation_energy_eV_per_atom": -0.003, "energy_above_hull_meV_per_atom": 25, "cohesive_energy_eV_per_atom": 3.29, "band_gap_eV": 0.0, "states_at_fermi_level_per_eV_per_atom": 0.29, "unenhanced_sommerfeld_coefficient_mJ_per_K2_per_mol_of_atoms": 0.69, "density_g_per_cm3": 5.81, "volume_Å3_per_atom": 16.43, "magnetic_order": "none", "dimensions_of_bonding": 3, "is_polar": false, "nearest_neighbours_Å": {"Ga–Al": 2.74, "Ag–Al": 2.77}, "neighbours": {"Ag1 and Ag2": "6 Al at 2.77 to 2.78 Å and 6 Ag at 2.95 Å [cuboctahedron]", "Ga": "6 Al at 2.74 Å and 6 Ga at 2.95 Å [cuboctahedron]", "Al1": "6 Ag at 2.78 Å and 6 Al at 2.95 Å [cuboctahedron]", "Al2 and Al3": "3 Ag at 2.77 Å and 9 Al at 2.78 to 2.95 Å [cuboctahedron]", "Al4": "3 Ga at 2.74 Å, 3 Ag at 2.77 Å and 6 Al at 2.95 Å [cuboctahedron]"}, "lowest_mixture_of_other_formulas": [{"formula": "AgAl", "space_group": "Pmmn", "share_of_atoms": 0.667, "formation_energy_eV_per_atom": -0.043, "structure_is_from": "Alexandria"}, {"formula": "Al", "share_of_atoms": 0.25}, {"formula": "Ga", "share_of_atoms": 0.083}], "energy_above_that_mixture_meV_per_atom": 25}, "structure": {"cell": {"a": 2.947, "c": 26.215}, "sites": [["Ag", "2d", "1/3", "2/3", 0.1654], ["Ag", "2d", "1/3", "2/3", 0.4161], ["Ga", "1a", 0, 0, 0], ["Al", "1b", 0, 0, 0.5], ["Al", "2c", 0, 0, 0.2488], ["Al", "2d", "1/3", "2/3", 0.6673], ["Al", "2d", "1/3", "2/3", 0.918]], "relaxed_in": "r²SCAN", "before_relaxation": {"source": "a calculated one from the Alexandria database", "space_group": "P-3m1", "cell": {"a": 2.941, "c": 27.191}, "sites": [["Ag", "2d", "1/3", "2/3", 0.1701], ["Ag", "2d", "1/3", "2/3", 0.4174], ["Ga", "1a", 0, 0, 0], ["Al", "1b", 0, 0, 0.5], ["Al", "2c", 0, 0, 0.2525], ["Al", "2d", "1/3", "2/3", 0.6649], ["Al", "2d", "1/3", "2/3", 0.9132]]}}, "notes_on_the_results": {"notes": ["The relaxed crystal is itself among the listed phases, one from Alexandria.", "No lower state came from starting with parallel spins."]}, "run_times": {"relaxation_and_ground_state": ["The learned potential PET-MAD, first guess at the structure, which DFT may not use (12 atoms): 9 s on 4 vCPUs (Intel Xeon).", "r²SCAN single point, 5 runs (12 atoms): from 8 s (225 k-points, light settings) to 17 s (576 k-points) on 4 vCPUs, summing to 62 s.", "r²SCAN relaxation, 2 runs (12 atoms): 9 s (225 k-points, 6 steps) and 14 s (576 k-points, 7 steps) on 16 vCPUs (AMD EPYC).", "r²SCAN single point with band energies (12 atoms, 338 k-points, bands at 122 k-points): 10 s on 16 vCPUs (AMD EPYC).", "Together these used 14 vCPU-minutes."]}}